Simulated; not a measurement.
{"formula": "LaWO4F", "space_group": "C2/m", "property": "orbital make-up of the electronic states", "method": {"name": "r²SCAN, with Löwdin's projections of the states", "program": "our DFT code", "known_error": "In our tests on 61 crystals, our DFT code and VASP agreed within 0.05 eV on a centre and 1 point on a share nine times in ten, but another choice of orbitals often changes a share by 10 to 60% of itself, and typically moves a centre by 0.1 eV, or by 0.3 for an early metal's d and 0.7 for a metal's p."}, "notes": ["Our DFT code projects the states on free atoms' orbitals, made orthogonal by Löwdin's method, and our own script averages over energy, so counts and shares are approximate.", "A shell's centre is the mean energy of the middle 80% of its filled states, over all its element's atoms, and its marks are the means around their 10% and 90% points. Its count includes its share of the bonds, so a formally empty shell has one too.", "What a shell has below the lowest energy that is counted, as in the 2s bands of N, O and F, is left out, so its count can be short.", "Energies are from the valence-band top, and states are counted down to −12 eV. A shell may have gaps between its marks, so its centre is a mean and needn't be a level. Weight in a distant band can pull a mark far out, and the centre too.", "The shares of the highest filled and the lowest empty state are means over any states that are degenerate with them. Those within 0.3 eV can differ, since a flatter band nearby can outweigh that state.", "The rest of the states lies in shells that aren't named, such as most elements' outer s, or in no orbital, as between the atoms. Most metals' empty p shells aren't projected on, so their neighbours' counts and shares take in part of that weight.", "The d shell of La is wide enough to take in part of the neighbours' states, so its weight in the filled states can be too high.", "The f shell of La is empty in the free atom, so its count is mixed in from other states, and its weight in the filled states depends much on the projection.", "r²SCAN puts the empty f levels of La too low, so their share of the lowest empty states can be too high.", "These states are calculated without spin–orbit coupling, which would split W 5d.", "The remaining notes are on the crystal's structure and ground state.", "In a wide-gap oxide of Ti, V, Nb, Ta, Mo or W, the gap in r²SCAN is typically 0 to 15% below the measured edge of absorption, by our tests."], "structure": {"cell": {"a": 9.997, "b": 7.692, "c": 7.184, "beta": 107.94}, "sites": [["La", "4i", 0.2053, 0, 0.1123], ["W", "4i", 0.3501, 0, 0.7256], ["O", "4i", 0.2679, 0, 0.4708], ["O", "4i", 0.4655, 0, 0.2207], ["O", "8j", 0.2041, 0.3187, 0.1585], ["F", "4i", 0.0137, 0, 0.8259]], "relaxed_in": "r²SCAN", "starting_structure": "a calculated one from the Alexandria database"}, "values": {"filled_shells": {"La 5d": {"electrons_per_atom": 1.0, "centre_eV": -2.55, "lower_mark_eV": -3.8, "upper_mark_eV": -1.0}, "La 4f": {"electrons_per_atom": 0.2, "centre_eV": -1.62, "lower_mark_eV": -3.2, "upper_mark_eV": -0.5}, "W 5d": {"electrons_per_atom": 3.1, "centre_eV": -3.28, "lower_mark_eV": -3.8, "upper_mark_eV": -2.5}, "O 2p": {"electrons_per_atom": 4.7, "centre_eV": -1.73, "lower_mark_eV": -3.6, "upper_mark_eV": -0.3}, "F 2p": {"electrons_per_atom": 5.5, "centre_eV": -1.76, "lower_mark_eV": -2.6, "upper_mark_eV": -1.0}}, "shares_within_0.3_eV_of_the_valence_band_top_percent": {"O 2p": 97, "F 2p": 1, "the rest": 1}, "shares_within_0.3_eV_of_the_conduction_band_bottom_percent": {"W 5d": 48, "O 2p": 20, "La 5d": 19, "La 4f": 9, "F 2p": 1, "the rest": 3}, "shares_of_the_highest_filled_state_percent": {"O 2p": 96, "F 2p": 2, "the rest": 1}, "shares_of_the_lowest_empty_state_percent": {"W 5d": 49, "La 5d": 26, "O 2p": 16, "La 4f": 5, "F 2p": 1, "the rest": 2}}, "ground_state": {"method": "r²SCAN", "program": "our DFT code", "energy_above_hull_meV_per_atom": 39, "magnetic_order": "none"}, "run_times": {"this_property": ["Our DFT code, r²SCAN single point with density of states (14 atoms, 100 k-points, 800-point k-mesh for the density of states): 26 s on 16 vCPUs (AMD EPYC)."]}}